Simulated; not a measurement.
{"formula": "Zr4AlGe", "space_group": "I422", "property": "electric field gradients and quadrupole couplings", "method": {"name": "r²SCAN", "program": "dft", "known_error": "In our tests on 74 crystals, 83 quadrupole couplings of various elements lay typically 10% from the measured ones, and within 25% four times in five, though small ones can be far off."}, "notes": ["The gradients are for atoms at rest. Vzz is the tensor's principal value of largest size. A coupling is the size of eQVzz/h, for the isotope's tabulated quadrupole moment Q (Stone, IAEA, INDC(NDS)-0833, 2021)."], "caution": "Some of these results are doubtful; see the notes after them.", "structure": {"cell": {"a": 6.74, "c": 5.404}, "sites": [["Zr", "8j", 0.1538, 0.6538, 0.25], ["Al", "2a", 0, 0, 0], ["Ge", "2b", 0, 0, 0.5]], "relaxed_in": "r²SCAN", "starting_structure": "a calculated one, made by putting other elements into a structure from the Materials Project or the Crystallography Open Database and relaxing it with the learned potential PET-OMat"}, "values": {"sites": {"Zr": {"Vzz_1e21_V_per_m2": 6.5, "asymmetry": 0.78, "isotope": "91Zr", "quadrupole_coupling_size_MHz": 27.6, "highest_NQR_line_MHz": 7.58}, "Al": {"Vzz_1e21_V_per_m2": 3.27, "asymmetry": 0.0, "Vzz_axis": "along c (towards a neighbouring Ge)", "isotope": "27Al", "quadrupole_coupling_size_MHz": 11.6, "highest_NQR_line_MHz": 3.48}, "Ge": {"Vzz_1e21_V_per_m2": 6.3, "asymmetry": 0.0, "isotope": "73Ge", "quadrupole_coupling_size_MHz": 29.9, "highest_NQR_line_MHz": 4.98}}}, "ground_state": {"method": "r²SCAN", "program": "dft", "energy_above_hull_meV_per_atom": 3, "magnetic_order": "none"}, "notes_on_the_results": {"notes": ["By Löwdin's projections, Al's p orbital along the axis of Vzz holds 0.65 electrons, and the two across it 0.95 each on average. These counts move charge from anions to cations, so they compare only between sites with like neighbours, and to about 0.03 electron. In our tests such counts followed large changes of a gradient, but not always those of about 10%.", "At Zr and Ge, a coarser mesh of k-points may change the gradient by up to a quarter, or by 0.04 × 10²¹ V/m² where it is small."]}, "run_times": {"this_property": ["r²SCAN single point with electric field gradients (6 atoms, 15×15×15 k-mesh): 14 s on 16 vCPUs (AMD EPYC).", "r²SCAN single point with electric field gradients (6 atoms, 1,536 k-points): 26 s on 4 vCPUs (AMD EPYC).", "r²SCAN single point (6 atoms, 9×9×9 k-mesh): 16 s on 4 vCPUs (AMD EPYC).", "Together these used 6.5 vCPU-minutes."]}}